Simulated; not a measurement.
{"formula": "Ba3CdGe2O8", "space_group": "P-3m1", "property": "band gap", "method": {"name": "HSE06, without phonons or spin–orbit coupling, but for the values that name the coupling", "program": "dft", "known_error": "In our tests on crystals other than halides to which it gave 4 to 6 eV, HSE06 missed 14 measured band gaps by 0.4 eV on average, nearly always too narrow, and 28 edges of absorption by as much, either way."}, "notes": ["HSE06's band edges were sought on its k-mesh, at points where the ground state's bands lie at or near their edges, and where its own levels pointed to a narrower gap. So a place that symmetry doesn't fix is usually taken from those bands, and is only rough.", "Coordinates of k are in the reciprocal axes of the conventional cell."], "values": {"band_gap_eV": 4.85, "gap_type": "indirect", "valence_top_at": "near k = (0.34, 0, 0.11)", "conduction_bottom_at": "Γ", "least_direct_gap_eV": 5.04, "least_direct_gap_at": "Γ", "band_gap_with_spin_orbit_eV": 4.85}, "structure": {"cell": {"a": 5.855, "c": 7.494}, "sites": [["Ba", "1a", 0, 0, 0], ["Ba", "2d", "1/3", "2/3", 0.3413], ["Cd", "1b", 0, 0, 0.5], ["Ge", "2d", "1/3", "2/3", 0.786], ["O", "2d", "1/3", "2/3", 0.0154], ["O", "6i", 0.1728, 0.8272, 0.6936]], "relaxed_in": "r²SCAN", "starting_structure": "a calculated one from the Materials Project"}, "ground_state": {"method": "r²SCAN", "program": "dft", "energy_above_hull_meV_per_atom": 10, "band_gap_eV": 3.86, "magnetic_order": "none"}, "notes_on_the_results": {"notes": ["Spin–orbit coupling doesn't change the gap in r²SCAN on this structure, and so is taken not to change HSE06's."]}, "run_times": {"this_property": ["HSE06 single point with band energies (14 atoms, 36 k-points, bands at 4 k-points): 11 s on 16 vCPUs (AMD EPYC).", "r²SCAN+SOC single point with band energies (14 atoms, 48 k-points, with a search for the band edges over many further k-points): 17 s on 16 vCPUs (Intel Xeon).", "Together these used 7.5 vCPU-minutes.", "Of these, the runs added for a study of the band edges with spin–orbit coupling (methods run: r²SCAN+SOC) used 4.5 vCPU-minutes.", "A calculation may also rest on runs that weren't added for it."]}}